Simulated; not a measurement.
{"formula": "Hf3Fe2Rh", "space_group": "P4/mmm", "property": "plasma frequency and Fermi velocity", "method": {"name": "r²SCAN", "program": "The DFT code and BoltzTraP2 26.3.1", "known_error": "In our tests on 28 metals, its plasma frequencies missed the measured ones by 13% in the median and were mostly too high, most of all in the magnets Fe and FeSn, at 1.7 and 2.6 times the measured."}, "notes": ["BoltzTraP2 interpolated the bands from 507 irreducible k-points. The sums over the Fermi surface are at 300 K, without spin–orbit coupling. The plasma frequency is Drude's, unscreened. All electrons are taken to have one mean free path λ, which isn't calculated. Correlations that make electrons heavier are left out.", "These are the figures of the magnetic order that is given, and can change much with that order.", "The remaining notes are on the crystal's structure and ground state.", "r²SCAN puts the magnetic metals Cr, Fe and Co too low in energy beside many of their compounds, so one that has been made can seem unstable, most of all where that element is among its competing phases.", "r²SCAN can give a metal moments that are too large, or that the real one lacks, and can choose the wrong order."], "structure": {"cell": {"a": 3.175, "c": 9.603}, "sites": [["Hf", "1a", 0, 0, 0], ["Hf", "2g", 0, 0, 0.3234], ["Fe", "2h", 0.5, 0.5, 0.168], ["Rh", "1d", 0.5, 0.5, 0.5]], "relaxed_in": "r²SCAN", "starting_structure": "a calculated one from the Alexandria database"}, "values": {"plasma_frequency_eV": 4.33, "rms_fermi_velocity_1e5_m_per_s": 5.1, "resistivity_times_mean_free_path_1e-16_ohm_m2": 14.3, "lowest_plasma_frequency_eV": 4.3, "highest_plasma_frequency_eV": 4.38, "resistivity_times_mean_free_path_along_best_axis_1e-16_ohm_m2": 14.2, "resistivity_times_mean_free_path_along_worst_axis_1e-16_ohm_m2": 14.5, "spin_polarisation_of_current_percent": 56}, "ground_state": {"method": "r²SCAN", "program": "dft", "energy_above_hull_meV_per_atom": 32, "magnetic_order": "ferromagnetic"}, "notes_on_the_results": {"notes": ["The plasma frequency is 4.30 eV in the ab plane and 4.38 along c, with a root mean square of 4.33.", "The resistivity times λ is 14.2 × 10⁻¹⁶ Ω m² in the ab plane and 14.5 along c, with a harmonic mean of 14.3.", "The mean plasma frequency is 3.82 eV for the majority spin and 2.04 eV for the minority spin, which add in squares. In these sums the two spins have 0.32 and 0.12 states per eV and atom, with root-mean-square velocities of 5.29 and 4.58 × 10⁵ m/s. With one relaxation time, the current's spin polarisation is 56%, in favour of the majority spin."]}, "run_times": {"this_property": ["r²SCAN single point with band energies (6 atoms, 968 k-points, bands at 84 k-points, spin-polarised): 38 s on 4 vCPUs (AMD EPYC).", "r²SCAN single point with band energies, 4 runs (6 atoms, 968 k-points, spin-polarised): from 15 s (bands at 216 k-points) to 21 s (bands at 320 k-points) on 16 vCPUs (AMD EPYC), summing to 77 s.", "BoltzTraP2, band interpolation and Boltzmann transport, 3 runs (6 atoms, 15 bands): from 10 s (84 irreducible k-points) to 13 s (507 irreducible k-points) on 4 vCPUs (AMD EPYC), summing to 33 s.", "Together these used 25 vCPU-minutes."]}}